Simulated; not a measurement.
{"formula": "Mo2Cu3Ga8", "space_group": "I-43d", "property": "electric field gradients and quadrupole couplings", "method": {"name": "r²SCAN", "program": "dft", "known_error": "In our tests on 74 crystals, 83 quadrupole couplings of various elements lay typically 10% from the measured ones, and within 25% four times in five, though small ones can be far off."}, "notes": ["The gradients are for atoms at rest. Vzz is the tensor's principal value of largest size. A coupling is the size of eQVzz/h, for the isotope's tabulated quadrupole moment Q (Stone, IAEA, INDC(NDS)-0833, 2021). A site's number counts its element's sites in the structure's order."], "caution": "Some of these results are doubtful; see the notes after them.", "values": {"sites": {"Mo": {"Vzz_1e21_V_per_m2": -0.95, "asymmetry": 0.0, "isotope": "95Mo", "quadrupole_coupling_size_MHz": 0.506, "highest_NQR_line_MHz": 0.152}, "Cu": {"Vzz_1e21_V_per_m2": -6.79, "asymmetry": 0.09, "Vzz_axis": "towards a neighbouring Mo", "isotope": "63Cu", "quadrupole_coupling_size_MHz": 36.1, "highest_NQR_line_MHz": 18.1}, "Ga1": {"Vzz_1e21_V_per_m2": -13.6, "asymmetry": 0.0, "isotope": "69Ga", "quadrupole_coupling_size_MHz": 56.4, "highest_NQR_line_MHz": 28.2}, "Ga2": {"Vzz_1e21_V_per_m2": -15.0, "asymmetry": 0.74, "isotope": "69Ga", "quadrupole_coupling_size_MHz": 62.2, "highest_NQR_line_MHz": 33.8}}}, "structure": {"cell": {"a": 11.901}, "sites": [["Mo", "16c", 0.0208, 0.0208, 0.0208], ["Cu", "24d", 0.0196, 0, 0.25], ["Ga", "16c", 0.145, 0.145, 0.145], ["Ga", "48e", 0.1098, 0.378, 0.8778]], "relaxed_in": "r²SCAN", "starting_structure": "a calculated one from the Materials Project"}, "ground_state": {"method": "r²SCAN", "program": "dft", "energy_above_hull_meV_per_atom": 0, "magnetic_order": "none"}, "notes_on_the_results": {"notes": ["Among the atoms of Cu, Vzz lies along 12 different directions.", "By Löwdin's projections, Cu's d orbitals hold 9.69 electrons, and dxy + dx²−y² − (dxz + dyz)/2 − dz² is +0.01, with z along the axis of Vzz. These counts move charge from anions to cations, so they compare only between sites with like neighbours, and to about 0.03 electron. A positive imbalance makes Vzz more positive, but uneven p orbitals, which aren't counted, often outweigh it.", "At Mo, Ga1 and Ga2, a coarser mesh of k-points may change the gradient by up to a quarter, or by 0.04 × 10²¹ V/m² where it is small."]}, "run_times": {"this_property": ["r²SCAN single point with electric field gradients, 2 runs (52 atoms): 39 s (4×4×4 k-mesh) and 48 s (5×5×5 k-mesh) on 16 vCPUs (AMD EPYC).", "r²SCAN single point (52 atoms, 5×5×5 k-mesh): 92 s on 16 vCPUs (AMD EPYC).", "Together these used 48 vCPU-minutes."]}}